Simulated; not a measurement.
{"formula": "Hf4Ru3Cu", "space_group": "Pmmm", "property": "relaxed structure and formation energy", "method": {"name": "r²SCAN", "program": "dft", "known_error": "On alloys and other crystals with few anions or none in our tests, it missed measured formation enthalpies by 0.05 eV per atom and volumes by 1.5% on average. Its competing phases and elements may have used any of our builds. Put on one zero, their energies agreed within 0.13 meV per atom in nine of ten, but about one magnetic run in fifty ended in another state."}, "notes": ["A learned potential took the relaxation's first steps, and DFT finished it. No distortion of lower symmetry was looked for, except any that an order of spins or orbitals brings, so the crystal may be unstable against one.", "The values with spin–orbit coupling rest on a further run, with no atom moved. All the others leave it out.", "The hull is built from a list of measured and predicted phases of these elements, in the same method. Most of those were relaxed by a learned potential and then loosely by DFT, which in a few left the potential's cell as it was.", "In our tests the cohesive energies of 22 transition metals missed by 0.4 eV per atom on average, and a compound carries its elements' errors in proportion.", "The states at the Fermi level are averaged over about 0.1 eV.", "A label such as Hf1 counts that element's sites, in the structure's order.", "The formation energy is relative to hcp Hf, hcp Ru and fcc Cu.", "Our list of phases has no other structure of this formula, so none was compared."], "values": {"formation_energy_eV_per_atom": -0.655, "energy_above_hull_meV_per_atom": 38, "cohesive_energy_eV_per_atom": 6.68, "band_gap_eV": 0.0, "states_at_fermi_level_per_eV_per_atom": 0.46, "unenhanced_sommerfeld_coefficient_mJ_per_K2_per_mol_of_atoms": 1.08, "density_g_per_cm3": 13.31, "volume_Å3_per_atom": 16.85, "magnetic_order": "none", "formation_energy_with_spin_orbit_eV_per_atom": -0.663, "band_gap_with_spin_orbit_eV": 0.0, "states_at_fermi_level_with_spin_orbit_per_eV_per_atom": 0.45, "dimensions_of_bonding": 3, "is_polar": false, "nearest_neighbours_Å": {"Hf–Cu": 2.79, "Hf–Ru": 2.79}, "neighbours": {"Hf1": "8 Ru (4 at 2.79 and 4 at 2.80 Å) and 6 Hf (2 at 3.21 and 4 at 3.24 Å)", "Hf2": "4 Cu at 2.79 Å, 4 Ru at 2.81 Å and 6 Hf (2 at 3.21 and 4 at 3.24 Å)", "Hf3": "6 Ru (4 at 2.79 and 2 at 2.80 Å), 2 Cu at 2.80 Å and 6 Hf (2 at 3.21 and 4 at 3.24 Å)", "Ru1": "8 Hf (4 at 2.79 and 4 at 2.80 Å) and 6 Ru (2 at 3.21 and 4 at 3.24 Å)", "Ru2": "8 Hf (4 at 2.79, 2 at 2.80 and 2 at 2.81 Å), 4 Ru (2 at 3.21 and 2 at 3.24 Å) and 2 Cu at 3.24 Å", "Cu": "8 Hf (4 at 2.79 and 4 at 2.80 Å), 2 Cu at 3.21 Å and 4 Ru at 3.24 Å"}, "lowest_mixture_of_other_formulas": [{"formula": "HfRu", "space_group": "Pm-3m", "share_of_atoms": 0.75, "formation_energy_eV_per_atom": -0.864, "structure_is_from": "the Materials Project"}, {"formula": "Hf7Cu10", "space_group": "Cmce", "share_of_atoms": 0.164, "formation_energy_eV_per_atom": -0.19, "structure_is_from": "the Materials Project"}, {"formula": "Hf2Cu", "space_group": "I4/mmm", "share_of_atoms": 0.086, "formation_energy_eV_per_atom": -0.153, "structure_is_from": "the Materials Project"}], "energy_above_that_mixture_meV_per_atom": 38}, "structure": {"cell": {"a": 3.21, "b": 4.573, "c": 9.183}, "sites": [["Hf", "1a", 0, 0, 0], ["Hf", "1c", 0, 0, 0.5], ["Hf", "2r", 0, 0.5, 0.2497], ["Ru", "1f", 0.5, 0.5, 0], ["Ru", "2s", 0.5, 0, 0.2494], ["Cu", "1h", 0.5, 0.5, 0.5]], "relaxed_in": "r²SCAN", "before_relaxation": {"source": "a calculated one from the Alexandria database", "space_group": "Pmmm", "cell": {"a": 3.219, "b": 4.604, "c": 9.237}, "sites": [["Hf", "1a", 0, 0, 0], ["Hf", "1c", 0, 0, 0.5], ["Hf", "2r", 0, 0.5, 0.2492], ["Ru", "1f", 0.5, 0.5, 0], ["Ru", "2s", 0.5, 0, 0.2492], ["Cu", "1h", 0.5, 0.5, 0.5]]}}, "notes_on_the_results": {"notes": ["No lower state came from starting with parallel or opposed spins."]}, "run_times": {"relaxation_and_ground_state": ["The learned potential PET-MAD, first guess at the structure, which DFT may not use (8 atoms): 16 s on 4 vCPUs (AMD EPYC).", "r²SCAN single point, 9 runs (8 atoms): from 12 s (224 k-points, light settings) to 30 s (640 k-points) on 4 vCPUs (AMD EPYC), summing to 3.0 min.", "r²SCAN single point, 4 runs (16 atoms, spin-polarised, light settings): from 12 s (120 k-points) to 21 s (112 k-points) on 16 vCPUs (AMD EPYC), summing to 65 s.", "r²SCAN relaxation, 2 runs (8 atoms): 10 s (288 k-points, 5 steps) and 16 s (640 k-points, 4 steps) on 16 vCPUs (AMD EPYC).", "r²SCAN single point with band energies (8 atoms, 324 k-points, bands at 269 k-points): 10 s on 16 vCPUs (AMD EPYC).", "r²SCAN single point with density of states (8 atoms, 180 k-points, 1,440-point k-mesh for the density of states): 13 s on 16 vCPUs (AMD EPYC).", "r²SCAN+SOC single point with density of states (8 atoms, 180 k-points, 1,440-point k-mesh for the density of states): 39 s on 16 vCPUs (AMD EPYC).", "Together these used 54 vCPU-minutes."]}}